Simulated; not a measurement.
{"material": "amorphous SiO₂/largely crystalline HfO₂ with an oxide layer of 50% C and 50% Sr", "family": "dipole layers between amorphous silica and largely crystalline hafnia", "design": {"dopant": "C", "codopant": "Sr", "share": 50}, "added_cations_1e14_per_cm2": {"C": 3.63, "Sr": 3.63}, "method": "Learned potentials made this structure. NEP89 quenched the two films, and PET-MAD relaxed them, and then, with every mass set to 25 u, melted the middle of the stack at 5000 K, held it at 3200 K for 4.5 ps, cooled it to 1400 K in 9 ps and then to 100 K, and relaxed it. r²SCAN at 500 eV (PAW, Γ point, dipole correction) then relaxed it for up to 12 steps, towards 0.12 eV/Å. Atoms tagged 0 stayed where the potentials put them, and those tagged 2 moved as one body. The undoped stacks' and crystalline oxides' values were calculated beforehand in the DFT code, with the same PAW files. A threshold shift is the vacuum step of a blank, which is the same stack with a layer of HfO₂, less this stack's. In trials with C alone, no chain of bonds joined the silica to the hafnia in 12 of 16 cells. The shift of such a cell is that of two separate faces with the oxide between them, and not of a bonded gate stack. About half of the carbon was free CO₂.", "check_against_measurements": "This method missed its check: for six elements, differences between mean shifts were 0.32 V off, where 0.25 was allowed and predicting no change gives 0.44. That supports a large change's direction, and not its size. The other quantities are unchecked. No measured shift was compared for C. Measured with Sr alone, in other stacks: the most negative of five caps of unknown dose (Kirsch et al., Applied Physics Letters, 2008), whose shifts were 0.25 to 0.6 V in size (Sivasubramani et al., VLSI Symposium 2007).", "limits": "There is no silicon channel, gate metal or fixed charge, and the layer was put at the interface by hand. The potentials have no explicit long-range electrostatics. PET-MAD's energies favour large dipoles more than r²SCAN's do, so it probably exaggerates differences between layers. The slab's free faces can set its gap. The melt's height is fixed by an assumed volume for each oxide, which the added thickness mostly repeats.", "note": "This is one small glass. Its step scatters from glass to glass by 0.6 to 1.2 V, depending on the layer, so only the mean of many is a prediction. A state's shares are as the DFT code divides it among the atoms, and another division would give other shares.", "zero_of_the_shifts": "The blank only adds HfO₂ to HfO₂, which should shift nothing, yet its vacuum step lies 0.26 ± 0.05 V from that of the stack with no layer, for an unknown cause. So the zero of these shifts is unsure by about that much, and those from the blank were mostly more negative than the measured ones.", "threshold_shift_of_all_cells_V": {"mean": -0.908, "standard_error": 0.102, "cells": 125, "mean_from_the_stack_with_no_layer": -0.639}, "r2SCAN": {"vacuum_step_hafnia_less_silica_eV": -1.268, "slab_gap_eV": 3.705, "highest_filled_state_shares": {"O": 0.96, "Si": 0.0, "Hf": 0.01, "C": 0.02, "Sr": 0.01}, "lowest_empty_state_shares": {"O": 0.41, "Si": 0.0, "Hf": 0.59, "C": 0.0, "Sr": 0.0}, "threshold_shift_V": -0.321, "largest_force_left_eV_per_angstrom": 0.353, "dopants": {"C": {"effective_coordination_number": 2.92, "oxygen_bond_angstrom": 1.283, "share_of_its_oxygens_on_Si": 0.0, "share_of_its_oxygens_on_Hf": 0.42}, "Sr": {"effective_coordination_number": 5.09, "oxygen_bond_angstrom": 2.525, "share_of_its_oxygens_on_Si": 0.26, "share_of_its_oxygens_on_Hf": 0.37}}, "Si_O_Si_bridges": 47, "oxygens_on_one_Si": 2, "O_O_bonds": 0}, "structure_from_the_learned_potentials": {"cell_angstrom": [10.5, 10.5, 30.0], "elements": "O Si O O Si O O O O O O O Si Si O O Si Si O O Si O O O O O O Si Si O Si Si O Si Si Si O Si O O O Si Si O O O O O Si Si O O Si Si O O O O O O Si O O O O Si O O O O Si O O O O Hf O O Hf O O O O O O O Hf O O O O O O Hf O O O O Hf O O O Hf Hf O O Hf Hf O O O O O O O O Hf O Hf O Hf Hf O Hf O Hf O Hf O Hf Hf O Hf O O Hf O Hf Hf O O Hf O Hf C O O O Sr Sr O O Sr O O O C C O Sr O C O O", "tags": "11101010001001110000010010011111101100010101111100010010000101001011001012222211221111222121212211221211112221111112122212222121211121212221121111111111111111111111", "positions_angstrom": [[2.506, 5.346, 10.408], [1.887, 8.051, 12.063], [10.221, 1.881, 11.221], [10.174, 3.996, 5.366], [6.014, 1.567, 11.966], [6.128, 1.006, 5.844], [5.707, 1.523, 10.363], [4.032, 7.667, 8.467], [0.287, 7.834, 7.682], [8.171, 8.088, 8.031], [5.225, 0.292, 12.606], [9.475, 1.37, 5.757], [5.433, 10.312, 6.738], [3.188, 4.072, 9.638], [9.874, 8.434, 9.982], [5.991, 7.869, 12.484], [9.619, 8.668, 8.432], [2.504, 10.096, 7.0], [2.319, 4.42, 5.744], [2.261, 8.677, 6.198], [0.765, 8.012, 6.138], [6.856, 7.036, 10.052], [1.303, 0.606, 6.627], [10.314, 9.224, 5.527], [8.525, 7.361, 12.0], [5.412, 8.695, 6.421], [7.575, 3.194, 5.668], [2.341, 5.168, 12.018], [3.775, 10.278, 11.972], [4.641, 3.992, 10.379], [6.931, 6.93, 11.672], [8.771, 1.092, 11.142], [10.237, 4.126, 9.954], [4.936, 7.294, 7.163], [5.16, 4.355, 11.891], [0.706, 3.135, 10.807], [6.409, 2.52, 7.97], [6.594, 1.3, 9.032], [6.242, 6.45, 7.61], [2.072, 2.876, 9.911], [8.523, 5.543, 8.59], [9.498, 8.579, 11.542], [10.264, 0.127, 6.411], [8.119, 1.168, 9.641], [1.264, 3.925, 12.166], [0.404, 8.612, 12.364], [6.449, 5.34, 11.95], [3.088, 8.915, 12.793], [9.132, 2.937, 6.074], [0.816, 5.0, 5.998], [6.099, 10.469, 8.221], [2.21, 7.996, 10.477], [6.217, 2.586, 6.345], [9.75, 4.507, 8.464], [2.671, 0.878, 12.178], [9.269, 3.171, 7.679], [0.504, 5.069, 7.596], [4.152, 6.164, 6.287], [0.719, 6.55, 5.434], [4.19, 9.602, 10.53], [3.755, 4.588, 6.517], [3.828, 4.941, 12.672], [2.544, 9.824, 8.592], [3.454, 4.271, 8.081], [1.871, 6.55, 12.711], [7.463, 6.754, 8.603], [5.489, 2.95, 12.622], [7.635, 1.657, 12.173], [3.888, 0.28, 6.597], [4.923, 3.544, 6.019], [3.296, 8.722, 9.503], [9.679, 10.195, 7.874], [9.153, 7.615, 20.939], [2.763, 2.411, 22.614], [0.038, 2.403, 22.809], [4.167, 7.653, 23.104], [2.796, 0.654, 24.565], [8.047, 0.655, 24.565], [10.374, 4.143, 19.237], [6.392, 9.321, 18.952], [0.031, 5.9, 22.813], [8.041, 4.154, 24.58], [1.361, 4.163, 20.721], [6.597, 4.166, 20.756], [3.866, 4.208, 20.928], [1.08, 5.821, 18.892], [9.414, 4.15, 23.104], [2.791, 4.152, 24.574], [0.357, 0.648, 24.624], [1.377, 0.465, 20.416], [2.755, 5.897, 22.617], [1.349, 9.392, 15.645], [8.005, 5.898, 22.619], [7.707, 5.898, 20.502], [8.014, 2.414, 22.618], [0.038, 9.398, 22.805], [6.637, 0.657, 20.639], [3.916, 7.645, 20.975], [1.505, 2.402, 24.196], [8.044, 7.651, 24.57], [1.392, 7.821, 20.407], [5.603, 7.658, 24.634], [5.21, 7.676, 19.371], [10.318, 0.775, 19.155], [8.999, 2.371, 18.862], [9.136, 4.116, 20.905], [4.167, 4.154, 23.104], [6.756, 2.406, 24.201], [5.284, 9.402, 22.812], [3.806, 1.047, 15.627], [9.158, 0.708, 20.919], [1.037, 2.457, 18.955], [9.059, 5.901, 18.976], [3.759, 5.972, 18.954], [3.873, 9.393, 18.962], [0.353, 7.651, 24.629], [5.118, 4.169, 19.284], [5.607, 0.654, 24.626], [9.419, 7.649, 23.101], [5.6, 4.154, 24.633], [7.801, 9.403, 20.475], [4.173, 0.656, 23.1], [2.792, 7.651, 24.571], [6.751, 5.903, 24.204], [5.288, 2.406, 22.811], [7.724, 2.42, 20.496], [5.281, 5.906, 22.818], [2.675, 9.423, 20.55], [2.762, 9.401, 22.616], [2.464, 5.908, 20.479], [10.301, 7.519, 19.18], [9.791, 2.402, 15.839], [1.504, 9.398, 24.196], [0.707, 10.457, 17.481], [8.014, 9.401, 22.617], [2.472, 2.387, 20.463], [0.35, 4.15, 24.63], [9.424, 0.65, 23.099], [6.754, 9.403, 24.198], [3.862, 2.397, 19.065], [6.27, 5.95, 18.967], [1.5, 5.898, 24.2], [6.624, 7.661, 20.82], [5.198, 0.664, 19.156], [0.159, 3.262, 16.161], [9.317, 9.384, 19.057], [10.394, 4.18, 17.072], [0.759, 8.208, 17.436], [4.731, 7.815, 14.326], [2.391, 5.234, 16.856], [1.322, 3.308, 15.62], [4.591, 5.945, 15.887], [7.368, 2.607, 16.658], [6.372, 2.494, 18.917], [5.485, 0.855, 17.081], [6.503, 4.77, 15.851], [0.942, 9.352, 16.813], [4.677, 0.306, 16.139], [4.814, 4.143, 17.157], [1.742, 1.11, 14.382], [3.91, 0.642, 20.951], [5.347, 4.976, 16.274], [4.882, 9.6, 15.848], [8.915, 10.076, 11.682]]}, "structure_after_r2SCAN": {"cell_angstrom": [10.5, 10.5, 30.0], "elements": "O Si O O Si O O O O O O O Si Si O O Si Si O O Si O O O O O O Si Si O Si Si O Si Si Si O Si O O O Si Si O O O O O Si Si O O Si Si O O O O O O Si O O O O Si O O O O Si O O O O Hf O O Hf O O O O O O O Hf O O O O O O Hf O O O O Hf O O O Hf Hf O O Hf Hf O O O O O O O O Hf O Hf O Hf Hf O Hf O Hf O Hf O Hf Hf O Hf O O Hf O Hf Hf O O Hf O Hf C O O O Sr Sr O O Sr O O O C C O Sr O C O O", "tags": "11101010001001110000010010011111101100010101111100010010000101001011001012222211221111222121212211221211112221111112122212222121211121212221121111111111111111111111", "positions_angstrom": [[2.486, 5.325, 10.372], [1.882, 8.024, 12.015], [10.195, 1.879, 11.264], [10.174, 3.996, 5.366], [5.957, 1.552, 11.942], [6.128, 1.006, 5.844], [5.679, 1.52, 10.341], [4.032, 7.667, 8.467], [0.287, 7.834, 7.682], [8.171, 8.088, 8.031], [5.139, 0.32, 12.61], [9.475, 1.37, 5.757], [5.433, 10.312, 6.738], [3.171, 4.044, 9.623], [9.847, 8.458, 9.99], [5.956, 7.811, 12.513], [9.619, 8.668, 8.432], [2.504, 10.096, 7.0], [2.319, 4.42, 5.744], [2.261, 8.677, 6.198], [0.765, 8.012, 6.138], [6.863, 7.038, 10.056], [1.303, 0.606, 6.627], [10.314, 9.224, 5.527], [8.514, 7.374, 12.007], [5.412, 8.695, 6.421], [7.575, 3.194, 5.668], [2.319, 5.152, 11.976], [3.731, 10.201, 11.969], [4.622, 3.964, 10.367], [6.92, 6.924, 11.677], [8.738, 1.094, 11.148], [10.222, 4.108, 9.956], [4.936, 7.294, 7.163], [5.156, 4.345, 11.863], [0.694, 3.116, 10.8], [6.409, 2.52, 7.97], [6.594, 1.3, 9.032], [6.242, 6.45, 7.61], [2.051, 2.854, 9.895], [8.523, 5.543, 8.59], [9.486, 8.585, 11.551], [10.264, 0.127, 6.411], [8.114, 1.151, 9.643], [1.259, 3.908, 12.151], [0.42, 8.639, 12.338], [6.452, 5.314, 11.924], [3.108, 8.806, 12.762], [9.132, 2.937, 6.074], [0.816, 5.0, 5.998], [6.099, 10.469, 8.221], [2.187, 7.973, 10.431], [6.217, 2.586, 6.345], [9.75, 4.507, 8.464], [2.526, 0.705, 12.023], [9.269, 3.171, 7.679], [0.504, 5.069, 7.596], [4.152, 6.164, 6.287], [0.719, 6.55, 5.434], [4.223, 9.534, 10.535], [3.755, 4.588, 6.517], [3.821, 4.963, 12.621], [2.544, 9.824, 8.592], [3.454, 4.271, 8.081], [1.817, 6.522, 12.652], [7.463, 6.754, 8.603], [5.458, 2.943, 12.621], [7.577, 1.637, 12.15], [3.888, 0.28, 6.597], [4.923, 3.544, 6.019], [3.297, 8.716, 9.495], [9.679, 10.195, 7.874], [8.037, 7.332, 20.531], [1.635, 2.142, 22.218], [-1.091, 2.133, 22.412], [3.039, 7.383, 22.708], [1.667, 0.385, 24.169], [6.919, 0.385, 24.169], [9.242, 3.866, 18.832], [5.284, 9.054, 18.599], [-1.097, 5.63, 22.417], [6.913, 3.884, 24.183], [0.238, 3.9, 20.323], [5.478, 3.901, 20.367], [2.747, 3.916, 20.551], [-0.034, 5.533, 18.464], [8.286, 3.88, 22.708], [1.663, 3.882, 24.178], [-0.772, 0.378, 24.227], [0.264, 0.192, 20.017], [1.626, 5.628, 22.22], [-0.053, 9.172, 15.177], [6.876, 5.628, 22.222], [6.602, 5.633, 20.101], [6.886, 2.144, 22.222], [-1.09, 9.128, 22.409], [5.526, 0.389, 20.271], [2.791, 7.362, 20.565], [0.377, 2.133, 23.8], [6.916, 7.381, 24.173], [0.278, 7.559, 19.95], [4.474, 7.388, 24.238], [4.104, 7.41, 18.972], [9.207, 0.509, 18.765], [7.896, 2.113, 18.495], [8.014, 3.86, 20.518], [3.039, 3.884, 22.707], [5.628, 2.136, 23.805], [4.156, 9.132, 22.416], [2.872, 0.244, 15.158], [8.044, 0.442, 20.535], [-0.057, 2.194, 18.565], [7.935, 5.621, 18.559], [2.654, 5.606, 18.561], [2.764, 9.127, 18.585], [-0.776, 7.381, 24.232], [4.018, 3.9, 18.919], [4.479, 0.384, 24.23], [8.291, 7.379, 22.705], [4.472, 3.884, 24.236], [6.696, 9.132, 20.089], [3.045, 0.386, 22.704], [1.664, 7.381, 24.175], [5.623, 5.633, 23.808], [4.16, 2.137, 22.415], [6.615, 2.148, 20.103], [4.152, 5.636, 22.421], [1.551, 9.152, 20.152], [1.634, 9.131, 22.219], [1.34, 5.632, 20.061], [9.182, 7.242, 18.737], [8.406, 2.132, 15.497], [0.376, 9.128, 23.8], [-0.389, 10.188, 17.122], [6.886, 9.131, 22.22], [1.362, 2.125, 20.064], [-0.778, 3.88, 24.234], [8.296, 0.38, 22.702], [5.626, 9.133, 23.802], [2.731, 2.166, 18.638], [5.167, 5.685, 18.567], [0.372, 5.628, 23.804], [5.501, 7.384, 20.428], [4.098, 0.386, 18.792], [-1.073, 2.813, 15.782], [8.193, 9.126, 18.681], [9.328, 3.812, 16.663], [-0.529, 7.953, 16.973], [4.54, 7.258, 14.214], [1.266, 4.501, 16.536], [0.092, 2.635, 15.259], [3.218, 5.589, 15.566], [6.068, 2.432, 16.187], [5.251, 2.207, 18.533], [4.415, 0.491, 16.727], [5.308, 4.833, 15.336], [-0.325, 9.105, 16.378], [3.752, -0.306, 15.856], [3.886, 3.808, 16.721], [0.916, 0.588, 13.856], [2.791, 0.388, 20.549], [4.162, 4.777, 15.858], [4.084, 8.979, 15.812], [8.949, 10.101, 11.739]]}, "run_times": ["melt and quench of 2 cells with the learned potential PET-MAD, 64 runs (164 atoms): 3,120 to 6,365 s each on 4 vCPUs (AMD EPYC, Intel Xeon).", "r²SCAN relaxation, 126 runs (164 atoms): 110 to 1,113 s each on 16 vCPUs (AMD EPYC, Intel Xeon).", "HSE06 single point, 4 runs (164 atoms): 417 to 576 s each on 16 vCPUs (AMD EPYC)."]}